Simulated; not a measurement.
{"formula": "SrPdAuAl2", "space_group": "P4/nmm", "property": "plasma frequency and Fermi velocity", "method": {"name": "r²SCAN", "program": "The DFT code and BoltzTraP2 26.3.1", "known_error": "In our tests on 28 metals, its plasma frequencies missed the measured ones by 13% in the median and were mostly too high, most of all in the magnets Fe and FeSn, at 1.7 and 2.6 times the measured."}, "notes": ["BoltzTraP2 interpolated the bands from 1617 irreducible k-points. The sums over the Fermi surface are at 300 K, without spin–orbit coupling. The plasma frequency is Drude's, unscreened. All electrons are taken to have one mean free path λ, which isn't calculated. Correlations that make electrons heavier are left out."], "values": {"plasma_frequency_eV": 5.09, "rms_fermi_velocity_1e5_m_per_s": 6.15, "resistivity_times_mean_free_path_1e-16_ohm_m2": 12.6, "lowest_plasma_frequency_eV": 4.18, "highest_plasma_frequency_eV": 5.49, "resistivity_times_mean_free_path_along_best_axis_1e-16_ohm_m2": 10.5, "resistivity_times_mean_free_path_along_worst_axis_1e-16_ohm_m2": 20.4}, "structure": {"origin_choice": 2, "cell": {"a": 4.518, "c": 10.171}, "sites": [["Sr", "2c", 0.25, 0.25, 0.2479], ["Pd", "2c", 0.25, 0.25, 0.6208], ["Au", "2a", 0.75, 0.25, 0], ["Al", "2b", 0.75, 0.25, 0.5], ["Al", "2c", 0.25, 0.25, 0.8697]], "relaxed_in": "r²SCAN", "starting_structure": "a calculated one from the Open Quantum Materials Database"}, "ground_state": {"method": "r²SCAN", "program": "dft", "energy_above_hull_meV_per_atom": 78, "magnetic_order": "none"}, "notes_on_the_results": {"notes": ["The plasma frequency is 5.49 eV in the ab plane and 4.18 along c, with a root mean square of 5.09. On their own k-mesh, these sums have 0.54 states per eV and atom at the Fermi level.", "The resistivity times λ is 10.5 × 10⁻¹⁶ Ω m² in the ab plane and 20.4 along c, with a harmonic mean of 12.6."]}, "run_times": {"this_property": ["r²SCAN single point with band energies (10 atoms, 216 k-points, bands at 50 k-points): 17 s on 4 vCPUs (AMD EPYC).", "r²SCAN single point with band energies, 9 runs (10 atoms, 216 k-points): from 9 s (bands at 105 k-points) to 20 s (bands at 654 k-points) on 16 vCPUs, summing to 2.1 min.", "BoltzTraP2, band interpolation and Boltzmann transport, 5 runs (10 atoms, 8 bands): from 8 s (50 irreducible k-points) to 25 s (1,617 irreducible k-points) on 4 vCPUs (AMD EPYC), summing to 60 s.", "Together these used 39 vCPU-minutes."]}}